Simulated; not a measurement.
{"formula": "YMn2O5", "space_group": "Pbam", "property": "pair of antisites", "of": {"defect": "Mn and Y on each other's sites", "charge": 0}, "method": {"name": "r²SCAN+U (U = 1.7 eV on Mn) supercell, relaxed in a fixed cell", "program": "dft", "known_error": "It wasn't checked against measurement; in our tests larger cells changed it by up to 0.52 eV, and may change it by more where the two atoms aren't neighbours or leave their sites."}, "notes": ["Two nearby atoms of unlike elements, from among Mn and Y, were exchanged in an antiferromagnetic supercell of 128 atoms that repeats every 9.2 Å, and all atoms were relaxed in the fixed cell.", "Only the neutral defect was calculated, though in a crystal with a gap a charged one may cost less.", "An element's sites are numbered in the order in which the structure lists them.", "The remaining notes are on the crystal's structure and ground state.", "In our tests on oxides, the gap in r²SCAN with a U missed measured ones by 0.5 eV on average, and was about as often too wide as too narrow.", "r²SCAN+U can choose the wrong magnetic order, or give one to a crystal that really has none."], "caution": "Some of these results are doubtful; see the notes after them.", "structure": {"cell": {"a": 7.266, "b": 8.49, "c": 5.686}, "sites": [["Y", "4g", 0.1379, 0.3288, 0], ["Mn", "4e", 0, 0, 0.2548], ["Mn", "4h", 0.0873, 0.6507, 0.5], ["O", "4f", 0, 0.5, 0.2713], ["O", "4g", 0.1624, 0.056, 0], ["O", "4h", 0.1512, 0.0675, 0.5], ["O", "8i", 0.1053, 0.794, 0.2428]], "relaxed_in": "r²SCAN+U (U = 1.7 eV on Mn)", "starting_structure": "a calculated one from the Materials Project"}, "values": {"energy_to_exchange_two_nearby_atoms_eV": 3.36}, "ground_state": {"method": "r²SCAN+U", "program": "dft", "energy_above_hull_meV_per_atom": 0, "magnetic_order": "antiferromagnetic"}, "notes_on_the_results": {"notes": ["The cheapest pair is Mn2–Y (3.96 Å), whose exchange takes 3.36 eV.", "The mean distance to the atoms that were nearest to each site goes from 1.94 to 2.16 Å with Y on Mn2's site (5 O, which end at 2.10 to 2.29 Å) and from 2.38 to 2.38 Å with Mn on Y's site (8 O, which end at 1.97 to 3.23 Å). Those atoms are each site's nearest before the swap, and needn't be so afterwards. The only distance that shortens by 0.4 Å or more, to under 3.6 Å, is O–O, from 3.37 to 2.96 Å.", "The exchanged atoms' moments: Mn +3.5 μB, against +3.3 on its own site. Each is counted in a sphere whose size follows the atom's shortest bond, so part of a change can come from that. The crystal's gap in r²SCAN+U is 1.77 eV, and the swap leaves 1.0 empty states in it, about 0.9 eV above the valence band. Its filled levels lie up to about 0.1 eV above the valence band.", "With a U, electrons can settle in several states. Those beside the swap weren't fully searched, and no start moved an electron between atoms, so a lower state may have been missed.", "A learned potential (PET-OMat) gave DFT its first guesses, and found no other low minimum by pushing the atoms around this pair, leaving aside any in which it goes back. Also relaxed: Mn2–Y (3.29 Å), 0.09 eV higher; Mn2–Y (3.28 Å), 0.11 eV higher; another Mn2–Y (3.96 Å), 0.14 eV higher. Further pairs were relaxed only with that potential, which puts Mn1–Y (3.30 Å), another Mn1–Y (3.30 Å), Mn1–Y (3.34 Å) and another Mn1–Y (3.34 Å) higher, though it can misrank them."]}, "run_times": {"this_property": ["The learned potential PET-OMat, relaxations of a supercell with an antisite pair (128 atoms, 8 defect positions): 2.7 min on 16 vCPUs (AMD EPYC).", "r²SCAN+U relaxation in a fixed cell, 6 runs (128 atoms, 4 k-points, spin-polarised): from 2.8 min (5 steps) to 8.5 min (11 steps) on 16 vCPUs, summing to 32 min.", "r²SCAN+U single point, 10 runs (spin-polarised): from 25 s (64 atoms, 8 k-points) to 8.1 min (128 atoms, 16 k-points) on 16 vCPUs (Intel Xeon), summing to 32 min.", "Together these used 18 vCPU-hours.", "Its runs, timed or not, include those on the perfect crystal."]}}